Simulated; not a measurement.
{"formula": "RhIr(BO3)2", "space_group": "R-3", "property": "Bader charges", "method": {"name": "r²SCAN, with Bader's analysis of the density", "program": "our DFT code", "known_error": "In our tests on over 100 crystals, our DFT code's and VASP's mean charges of an element differed by 0.01 e in the median, and by about 0.3 e at most, in perchlorates, where our DFT code's match a calculation with all the electrons."}, "notes": ["A Bader charge is not an oxidation state: in a salt it's usually smaller, and in an alloy it also counts how the atoms share the space.", "Our own script averages the atoms' charges, and gives any maximum of the density on a bond between two like atoms of a non-metal or metalloid to those atoms.", "The values leave out spin–orbit coupling.", "The remaining notes are on the crystal's structure and ground state.", "In our tests on compounds of Rh, Ir, Pd, Pt or Au with oxygen or a halogen, the gap in r²SCAN was typically 30 to 50% narrower than HSE06's, which may itself be too wide."], "structure": {"cell": {"a": 4.669, "c": 14.492}, "sites": [["Rh", "3a", 0, 0, 0], ["Ir", "3b", 0, 0, 0.5], ["B", "6c", 0, 0, 0.2503], ["O", "18f", 0.0006, 0.2943, 0.25]], "relaxed_in": "r²SCAN", "starting_structure": "a calculated one from the Open Quantum Materials Database"}, "values": {"mean_charges_e": {"Rh": 1.46, "Ir": 1.61, "B": 2.42, "O": -1.32}, "mean_basin_volumes_Å3": {"Rh": 11.7, "Ir": 12.8, "B": 1.5, "O": 10.6}}, "ground_state": {"method": "r²SCAN", "program": "our DFT code", "energy_above_hull_meV_per_atom": 46, "magnetic_order": "none"}, "run_times": {"this_property": ["Our DFT code, r²SCAN single point with Bader charges (10 atoms, 448 k-points): 12 s on 4 vCPUs (AMD EPYC)."]}}